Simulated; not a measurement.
{"series": "Wet etching by HF, with 3 further water molecules: Si(GeH₃)–GeH₃, with H or F on the centre", "what_changes": "the number of F groups on the centre", "about": "These values are gathered from the members' own records, and the series may have further members that aren't given here. A pair of members is compared in the methods that have both. The methods disagree on it if two put it in opposite orders, each by more than any stated margin, and it's otherwise too close to tell if one is within that margin. Signs are counted likewise. A percentage is null where the mean size is within the margin. Agreement between methods doesn't show that they're right.", "quantities": [{"quantity": "the free-energy barrier at 25 °C, in kJ/mol, as the largest rise from the separate reactants, their complex or an intermediate", "methods_and_checks": ["Each cluster is a free molecule, whose name gives the bond that breaks after a dash, or as atoms 1 and 2 of its SMILES, and one step's rate isn't a film's etch rate. The functionals' values are def2-TZVPD single points by PySCF 2.15.1, in SMD water unless another continuum is named, on B3LYP-D4's structures, which a learned potential proposed, and with B3LYP-D4's vibrations. Any CCSD(T) is Psi4 1.11's DLPNO, with MP2's correction to the basis limit and ωB97M-V's solvation. The separate reactants are the cluster alone, and the etchant with its waters, each at 1 mol/L but for water, which is pure. Every method's barrier is along the path whose top is the lowest found by ωB97M-V, though it may start from a minimum beside that path, and every method's highest free energy is on that same path, which needn't be the lowest by the other methods. These calculations missed their check against measurements. ωB97M-V's barriers are 13 kJ/mol (17%) off on average for molecules in water, and order 49 of 53 clearly different pairs rightly, but its differences are about as far off as the measured ones are large. Against films' etch rates it's 27 kJ/mol (30%) off for Si, Ge and their compounds, and 44 (54%) too low for metals' oxides. It orders only 24 of 35 clear pairs of films rightly, and wrongly makes nitride faster than silica in dilute HF, and Ge slower than Si in H₂O₂."], "members": [{"member": "SiH₂(GeH₃)–GeH₃", "note": "Associative.", "ωB97M-V": 91.3, "PBE0-D3(BJ)": 94.5, "r²SCAN-D4": 90.7, "LC-ωPBE-D3(BJ)": 104.0, "CCSD(T)": 104.1, "ωB97M-V in C-PCM": 108.5}, {"member": "SiH(GeH₃)F–GeH₃", "note": "Associative.", "ωB97M-V": 72.8, "PBE0-D3(BJ)": 75.9, "r²SCAN-D4": 68.3, "LC-ωPBE-D3(BJ)": 89.4, "ωB97M-V in C-PCM": 89.0}, {"member": "Si(GeH₃)F₂–GeH₃", "note": "Associative.", "ωB97M-V": 62.0, "PBE0-D3(BJ)": 66.1, "r²SCAN-D4": 56.3, "LC-ωPBE-D3(BJ)": 80.9, "ωB97M-V in C-PCM": 76.2}], "agreement": {"margin": 4.0, "all methods": {"on_each_member's_sign": {"agree": 3, "disagree": 0}, "on_each_pair's_order": {"agree": 3, "disagree": 0}}, "PBE0-D3(BJ) against ωB97M-V": {"on_each_member's_sign": {"agree": 3, "disagree": 0}, "on_each_pair's_order": {"agree": 3, "disagree": 0}, "mean_difference": 3.47, "mean_absolute_difference_as_percent_of_the_mean_size": 4.6, "mean_absolute_difference_in_changes_between_members_as_percent_of_their_mean_size": 3.4}, "r²SCAN-D4 against ωB97M-V": {"on_each_member's_sign": {"agree": 3, "disagree": 0}, "on_each_pair's_order": {"agree": 3, "disagree": 0}, "mean_difference": -3.6, "mean_absolute_difference_as_percent_of_the_mean_size": 4.8, "mean_absolute_difference_in_changes_between_members_as_percent_of_their_mean_size": 17.4}, "LC-ωPBE-D3(BJ) against ωB97M-V": {"on_each_member's_sign": {"agree": 3, "disagree": 0}, "on_each_pair's_order": {"agree": 3, "disagree": 0}, "mean_difference": 16.1, "mean_absolute_difference_as_percent_of_the_mean_size": 21.3, "mean_absolute_difference_in_changes_between_members_as_percent_of_their_mean_size": 21.2}, "ωB97M-V in C-PCM against ωB97M-V": {"on_each_member's_sign": {"agree": 3, "disagree": 0}, "on_each_pair's_order": {"agree": 3, "disagree": 0}, "mean_difference": 15.9, "mean_absolute_difference_as_percent_of_the_mean_size": 21.1, "mean_absolute_difference_in_changes_between_members_as_percent_of_their_mean_size": 10.2}}}, {"quantity": "the path's highest free energy above the separate reactants at 25 °C, in kJ/mol", "methods_and_checks": ["Each cluster is a free molecule, whose name gives the bond that breaks after a dash, or as atoms 1 and 2 of its SMILES, and one step's rate isn't a film's etch rate. The functionals' values are def2-TZVPD single points by PySCF 2.15.1, in SMD water unless another continuum is named, on B3LYP-D4's structures, which a learned potential proposed, and with B3LYP-D4's vibrations. Any CCSD(T) is Psi4 1.11's DLPNO, with MP2's correction to the basis limit and ωB97M-V's solvation. The separate reactants are the cluster alone, and the etchant with its waters, each at 1 mol/L but for water, which is pure. Every method's barrier is along the path whose top is the lowest found by ωB97M-V, though it may start from a minimum beside that path, and every method's highest free energy is on that same path, which needn't be the lowest by the other methods. These calculations missed their check against measurements. ωB97M-V's barriers are 13 kJ/mol (17%) off on average for molecules in water, and order 49 of 53 clearly different pairs rightly, but its differences are about as far off as the measured ones are large. Against films' etch rates it's 27 kJ/mol (30%) off for Si, Ge and their compounds, and 44 (54%) too low for metals' oxides. It orders only 24 of 35 clear pairs of films rightly, and wrongly makes nitride faster than silica in dilute HF, and Ge slower than Si in H₂O₂."], "members": [{"member": "SiH₂(GeH₃)–GeH₃", "ωB97M-V": 91.3, "PBE0-D3(BJ)": 94.5, "r²SCAN-D4": 90.7, "LC-ωPBE-D3(BJ)": 104.0, "CCSD(T)": 104.1, "ωB97M-V in C-PCM": 108.5}, {"member": "SiH(GeH₃)F–GeH₃", "ωB97M-V": 72.8, "PBE0-D3(BJ)": 75.9, "r²SCAN-D4": 68.3, "LC-ωPBE-D3(BJ)": 89.4, "ωB97M-V in C-PCM": 89.0}, {"member": "Si(GeH₃)F₂–GeH₃", "ωB97M-V": 62.0, "PBE0-D3(BJ)": 66.1, "r²SCAN-D4": 56.3, "LC-ωPBE-D3(BJ)": 80.9, "ωB97M-V in C-PCM": 76.2}], "agreement": {"margin": 4.0, "all methods": {"on_each_member's_sign": {"agree": 3, "disagree": 0}, "on_each_pair's_order": {"agree": 3, "disagree": 0}}, "PBE0-D3(BJ) against ωB97M-V": {"on_each_member's_sign": {"agree": 3, "disagree": 0}, "on_each_pair's_order": {"agree": 3, "disagree": 0}, "mean_difference": 3.47, "mean_absolute_difference_as_percent_of_the_mean_size": 4.6, "mean_absolute_difference_in_changes_between_members_as_percent_of_their_mean_size": 3.4}, "r²SCAN-D4 against ωB97M-V": {"on_each_member's_sign": {"agree": 3, "disagree": 0}, "on_each_pair's_order": {"agree": 3, "disagree": 0}, "mean_difference": -3.6, "mean_absolute_difference_as_percent_of_the_mean_size": 4.8, "mean_absolute_difference_in_changes_between_members_as_percent_of_their_mean_size": 17.4}, "LC-ωPBE-D3(BJ) against ωB97M-V": {"on_each_member's_sign": {"agree": 3, "disagree": 0}, "on_each_pair's_order": {"agree": 3, "disagree": 0}, "mean_difference": 16.1, "mean_absolute_difference_as_percent_of_the_mean_size": 21.3, "mean_absolute_difference_in_changes_between_members_as_percent_of_their_mean_size": 21.2}, "ωB97M-V in C-PCM against ωB97M-V": {"on_each_member's_sign": {"agree": 3, "disagree": 0}, "on_each_pair's_order": {"agree": 3, "disagree": 0}, "mean_difference": 15.9, "mean_absolute_difference_as_percent_of_the_mean_size": 21.1, "mean_absolute_difference_in_changes_between_members_as_percent_of_their_mean_size": 10.2}}}, {"quantity": "the free energy of the whole reaction with the neutral reagent, between separate molecules with no explicit water at 25 °C, in kJ/mol", "methods_and_checks": ["Each cluster is a free molecule, whose name gives the bond that breaks after a dash, or as atoms 1 and 2 of its SMILES, and one step's rate isn't a film's etch rate. The functionals' values are def2-TZVPD single points by PySCF 2.15.1, in SMD water unless another continuum is named, on B3LYP-D4's structures, which a learned potential proposed, and with B3LYP-D4's vibrations. Any CCSD(T) is Psi4 1.11's DLPNO, with MP2's correction to the basis limit and ωB97M-V's solvation. The separate reactants are the cluster alone, and the etchant with its waters, each at 1 mol/L but for water, which is pure.", "Against eight measured equilibria, ωB97M-V's net reactions are 28 kJ/mol (109%) too favourable for the four in which HF replaces a borate's OH, and 6 (47%) off on average for the rest.", "Against the NBS tables (Wagman et al., J. Phys. Chem. Ref. Data 11, Suppl. 2, 1982), ωB97M-V in SMD hydrates a lone HF 14 kJ/mol (43%) too weakly, and a water 4 kJ/mol (16%) too strongly, which by itself makes the side with HF too high."], "members": [{"member": "SiH₂(GeH₃)–GeH₃", "ωB97M-V": -91.7, "PBE0-D3(BJ)": -72.5, "r²SCAN-D4": -87.4, "LC-ωPBE-D3(BJ)": -81.4, "CCSD(T)": -86.2, "ωB97M-V in C-PCM": -91.9}, {"member": "SiH(GeH₃)F–GeH₃", "ωB97M-V": -124.9, "PBE0-D3(BJ)": -106.2, "r²SCAN-D4": -122.2, "LC-ωPBE-D3(BJ)": -114.4, "CCSD(T)": -120.6, "ωB97M-V in C-PCM": -125.7}, {"member": "Si(GeH₃)F₂–GeH₃", "ωB97M-V": -140.5, "PBE0-D3(BJ)": -122.6, "r²SCAN-D4": -139.1, "LC-ωPBE-D3(BJ)": -129.9, "CCSD(T)": -137.9, "ωB97M-V in C-PCM": -141.5}], "agreement": {"margin": 4.0, "all methods": {"on_each_member's_sign": {"agree": 3, "disagree": 0}, "on_each_pair's_order": {"agree": 3, "disagree": 0}}, "PBE0-D3(BJ) against ωB97M-V": {"on_each_member's_sign": {"agree": 3, "disagree": 0}, "on_each_pair's_order": {"agree": 3, "disagree": 0}, "mean_difference": 18.6, "mean_absolute_difference_as_percent_of_the_mean_size": 15.6, "mean_absolute_difference_in_changes_between_members_as_percent_of_their_mean_size": 2.7}, "r²SCAN-D4 against ωB97M-V": {"on_each_member's_sign": {"agree": 3, "disagree": 0}, "on_each_pair's_order": {"agree": 3, "disagree": 0}, "mean_difference": 2.8, "mean_absolute_difference_as_percent_of_the_mean_size": 2.4, "mean_absolute_difference_in_changes_between_members_as_percent_of_their_mean_size": 5.9}, "LC-ωPBE-D3(BJ) against ωB97M-V": {"on_each_member's_sign": {"agree": 3, "disagree": 0}, "on_each_pair's_order": {"agree": 3, "disagree": 0}, "mean_difference": 10.5, "mean_absolute_difference_as_percent_of_the_mean_size": 8.8, "mean_absolute_difference_in_changes_between_members_as_percent_of_their_mean_size": 0.6}, "CCSD(T) against ωB97M-V": {"on_each_member's_sign": {"agree": 3, "disagree": 0}, "on_each_pair's_order": {"agree": 3, "disagree": 0}, "mean_difference": 4.13, "mean_absolute_difference_as_percent_of_the_mean_size": 3.5, "mean_absolute_difference_in_changes_between_members_as_percent_of_their_mean_size": 5.9}, "ωB97M-V in C-PCM against ωB97M-V": {"on_each_member's_sign": {"agree": 3, "disagree": 0}, "on_each_pair's_order": {"agree": 3, "disagree": 0}, "mean_difference": -0.667, "mean_absolute_difference_as_percent_of_the_mean_size": 0.6, "mean_absolute_difference_in_changes_between_members_as_percent_of_their_mean_size": 1.6}}}]}